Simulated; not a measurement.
{"formula": "BeSiP2", "space_group": "I-42d", "property": "Seebeck coefficient against doping and temperature", "of": {"carriers": "electrons"}, "method": {"name": "Boltzmann equation at a constant relaxation time, on r²SCAN's bands with spin–orbit coupling", "program": "The DFT code and BoltzTraP2 26.3.1"}, "notes": ["BoltzTraP2 interpolated the bands from 369 k-points that symmetry leaves distinct, and misses further points near the edges by about 2 meV.", "Each mass is that of one parabolic band with as many electrons and the same conductivity or Seebeck coefficient.", "The values without an axis are for grains of all orientations side by side.", "While one sign of carrier conducts, the coefficient depends on how the relaxation time changes with energy, and not on its length. The second set of values has scattering in proportion to the density of states, which in doped crystals missed measurements by more, nearly always falling short, and sometimes had the wrong sign.", "The highest power factor is sought among the dopings of 10¹⁷ to 10²¹ per cm³ that give the coefficient the carriers' own sign, and leave the Fermi level within 0.5 eV of the gap.", "Doping only moves the Fermi level in the static crystal's bands, which is crude at 10²¹ per cm³. Phonon drag and polarons are left out, and whether the crystal can be so doped or so heated isn't calculated.", "The remaining notes are on the crystal's structure and ground state.", "The gap in r²SCAN is typically 20 to 30% too narrow, by our tests."], "caution": "Some of these results are doubtful; see the notes after them.", "structure": {"cell": {"a": 5.117, "c": 10.201}, "sites": [["Be", "4a", 0, 0, 0], ["Si", "4b", 0, 0, 0.5], ["P", "8d", 0.2367, 0.25, 0.125]], "relaxed_in": "r²SCAN", "starting_structure": "a calculated one from the Alexandria database"}, "values": {"net_doping_per_cm3": [1e+18, 1e+19, 1e+20, 1e+21], "seebeck_coefficient_microvolt_per_K": {"300 K": [-498, -302, -123, -37], "600 K": [-586, -389, -200, -72], "900 K": [-644, -446, -254, -104]}, "seebeck_coefficient_with_scattering_by_density_of_states_microvolt_per_K": {"300 K": [-457, -263, -90, -15], "600 K": [-538, -341, -152, -34], "900 K": [-587, -390, -197, -56]}, "seebeck_coefficient_by_axis_microvolt_per_K": {"a": {"300 K": [-500, -304, -126, -40], "600 K": [-591, -393, -205, -76], "900 K": [-650, -453, -260, -108]}, "c": {"300 K": [-496, -299, -118, -31], "600 K": [-578, -380, -190, -63], "900 K": [-632, -434, -242, -94]}}, "conductivity_over_relaxation_time_1e18_per_ohm_m_s": {"300 K": [0.08, 0.8, 7.6, 59], "600 K": [0.073, 0.73, 7.1, 58], "900 K": [0.068, 0.68, 6.6, 57]}, "conductivity_over_relaxation_time_by_axis_1e18_per_ohm_m_s": {"a": {"300 K": [0.076, 0.75, 7.2, 62], "600 K": [0.071, 0.7, 6.9, 61], "900 K": [0.067, 0.67, 6.6, 61]}, "c": {"300 K": [0.09, 0.89, 8.3, 53], "600 K": [0.079, 0.78, 7.4, 53], "900 K": [0.07, 0.69, 6.7, 51]}}, "undoped_seebeck_coefficient_microvolt_per_K": {"900 K": -61}, "undoped_seebeck_coefficient_with_scattering_by_density_of_states_microvolt_per_K": {"900 K": -290}, "undoped_seebeck_coefficient_by_axis_microvolt_per_K": {"a": {"900 K": -56}, "c": {"900 K": -70}}, "undoped_conductivity_over_relaxation_time_1e18_per_ohm_m_s": {"900 K": 0.0021}, "undoped_conductivity_over_relaxation_time_by_axis_1e18_per_ohm_m_s": {"a": {"900 K": 0.0021}, "c": {"900 K": 0.0021}}, "undoped_carriers_of_each_sign_per_cm3": {"900 K": 1.7e+16}, "fermi_level_above_the_conduction_band_bottom_eV": {"300 K": [-0.09, -0.03, 0.06, 0.3], "600 K": [-0.23, -0.11, 0.03, 0.29], "900 K": [-0.39, -0.21, -0.02, 0.28]}, "conductivity_mass_in_electron_masses": {"300 K": [0.35, 0.35, 0.37, 0.48], "600 K": [0.38, 0.39, 0.4, 0.48], "900 K": [0.41, 0.41, 0.42, 0.49]}, "seebeck_mass_in_electron_masses": {"300 K": [1.0, 1.0, 1.0, 1.2], "600 K": [1.0, 1.0, 1.0, 1.2], "900 K": [1.1, 1.1, 1.1, 1.3]}, "highest_power_factor_over_relaxation_time_1e10_W_per_m_K2_s": {"300 K": 12, "600 K": 31, "900 K": 62}, "doping_at_that_power_factor_per_cm3": {"300 K": 7e+19, "600 K": 3e+20, "900 K": 1e+21}, "seebeck_coefficient_at_that_power_factor_microvolt_per_K": {"300 K": -149, "600 K": -129, "900 K": -106}, "gap_of_these_bands_eV": 1.45}, "ground_state": {"method": "r²SCAN", "program": "dft", "energy_above_hull_meV_per_atom": 0, "magnetic_order": "none"}, "notes_on_the_results": {"notes": ["The bands have a gap of 1.45 eV, against a gap of 1.46 eV without spin–orbit coupling.", "Within 0.3 eV of their bottom, the conduction bands have minima at Γ (one valley), at a point near k = (0.08, 0, 0.99) (4 valleys, with one spin), at the zone-boundary point k = (0, 0, 1) (one valley, shared by 3 bands of one spin), at a point near k = (0, 0, 0.9) (2 valleys, 0.25 eV higher) and further off at other points. Here k is in the reciprocal axes of the conventional cell. Valleys with a barrier of under 15 meV between them count as one. Where the coupling parts the spins, a valley that is named for a point may lie beside it.", "The undoped values hang on the gap, and the coefficient above all on the assumption that electrons and holes have the same relaxation time. At 900 K they hold only for a perfect crystal, since a real one's defects can outnumber so few carriers. At 300 and 600 K the gap is too wide for the sums to give them."], "on_the_method": {"known_error": "In our only tests with gaps over 1 eV in r²SCAN, on three oxides and TiCoSb, whose gaps reach 2.2 eV, it fell short of all 14 measured coefficients, typically by a third."}}, "run_times": {"this_property": ["r²SCAN+SOC single point with band energies, 4 runs (8 atoms, 75 k-points): from 8 s (bands at 38 k-points) to 24 s (bands at 196 k-points) on 16 vCPUs (AMD EPYC), summing to 56 s.", "BoltzTraP2, band interpolation and Boltzmann transport (8 atoms, 14 bands, 369 irreducible k-points): 16 s on 4 vCPUs (Intel Xeon).", "BoltzTraP2, band interpolation and search for valleys (8 atoms, 14 bands, 369 irreducible k-points): 26 s on 4 vCPUs (Intel Xeon).", "Together these used 18 vCPU-minutes."]}}